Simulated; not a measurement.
{"formula": "Ba3CaBi2O9", "space_group": "P-3m1", "property": "large polarons", "method": {"name": "r²SCAN, by Fröhlich's model and Feynman's solution of it, from the band masses, the Born charges and the vibrations at Γ", "program": "dft", "known_error": "In our tests on six simple semiconductors and halides, the electrons' coupling lay within 20% of the value that follows from measurements in five (listed by Devreese, arXiv:cond-mat/0004497) and was half of it in CuCl (whose measured phonon we took from memory), and holes, edges of d or f bands and compounds of Pb, Bi or Po weren't tested."}, "notes": ["Spin–orbit coupling is left out. Where an edge is made of the levels of Bi, other than s levels, it can change that carrier's mass severalfold, and the other values change with the mass.", "Masses are in electron masses, at the polar phonons' energy from each band edge, and α is the Fröhlich coupling. The model leaves out short-range forces, which can trap a carrier whatever its α."], "caution": "Some of these results are doubtful; see the notes after them.", "values": {"electron_frohlich_coupling": null, "electron_polaron_binding_meV": null, "electron_polaron_mass_m_e": null, "hole_frohlich_coupling": null, "hole_polaron_binding_meV": null, "hole_polaron_mass_m_e": null, "mean_longitudinal_polar_phonon_meV": null}, "structure": {"cell": {"a": 6.065, "c": 7.454}, "sites": [["Ba", "1a", 0, 0, 0], ["Ba", "2d", "1/3", "2/3", 0.3392], ["Ca", "1b", 0, 0, 0.5], ["Bi", "2d", "1/3", "2/3", 0.8301], ["O", "3e", 0.5, 0, 0], ["O", "6i", 0.1716, 0.8284, 0.6794]], "relaxed_in": "r²SCAN", "starting_structure": "a calculated one from the Alexandria database"}, "ground_state": {"method": "r²SCAN", "program": "dft", "energy_above_hull_meV_per_atom": 7, "magnetic_order": "none"}, "notes_on_the_results": {"notes": ["A vibration at Γ is imaginary, at 82i cm⁻¹, so the crystal would distort. That vibration's kinetic energy is 100% O.", "ε∞ is 4.99. What follows is for the undistorted crystal, and leaves out any vibration that stays imaginary with the long wave's own field. By the others, 1/ε∞ − 1/ε₀, as a mean over directions, is 0.175. The longitudinal polar modes that screen most lie between 15 and 84 meV. One mean stands for them only roughly. Of all this, only ε∞ counts as a value.", "Electrons, at Γ: the conductivity mass is 0.24, and α uses ⟨√m⟩² = 0.24. Summed over the polar modes, α is 1.59, and with a mean phonon of 43 meV the length √(ħ/2mω) is 19.3 Å. The polaron is bound by 69.4 meV, and its mass is 0.32. None of these numbers for the electrons counts as a value, since the crystal would distort.", "Holes, at A: the conductivity mass is 2.1, and α uses ⟨√m⟩² = 2.0, over 3 bands. Summed over the polar modes, α is 4.64, and with a mean phonon of 43 meV the length √(ħ/2mω) is 6.6 Å. The polaron is bound by 213 meV, and its mass is 7.3. The bands' mixing, which is left out, would make the polaron heavier. By direction and band, the masses run from about 0.89 to 9.7 or more, so one mass stands for them only roughly. None of these numbers for the holes counts as a value, since the crystal would distort.", "With so narrow a calculated gap, ε∞ and a light band's mass can be far off, and the polarons' values with them.", "The remaining notes are on the crystal's structure and ground state.", "The crystal lies 7 meV per atom above another structure of this formula, one from the Materials Project in space group Immm.", "At its size, the gap in r²SCAN is typically 20 to 40% too narrow, by our tests, and can be under half the real one."]}, "run_times": {"this_property": ["r²SCAN DFPT Γ-point phonons, permittivity and Born charges with their ground state (15 atoms, 144 k-points, further k-points of its own for the field's response): 2.3 min on 16 vCPUs (Intel Xeon).", "r²SCAN single point with band energies, 2 runs (15 atoms, 5×5×5 k-mesh, bands at 56 k-points): 7 to 11 s each on 16 vCPUs (Intel Xeon).", "r²SCAN single point with band energies, 3 runs (15 atoms, 5×5×5 k-mesh): from 19 s (bands at 7 k-points) to 26 s (bands at 24 k-points) on 4 vCPUs (Intel Xeon), summing to 69 s.", "Together these used 46 vCPU-minutes."]}}